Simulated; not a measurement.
{"formula": "Ba2Pt3AuGa4", "space_group": "P-4m2", "property": "optical response and colour of a metal", "method": {"name": "r²SCAN", "program": "dft", "known_error": "In our tests on 21 metals, its reflectance near 633 nm missed the measured one by 4 percentage points in the median, but by 19 to 28 in copper, TiN and AuAl₂, and in an earlier test by 38 in VN."}, "notes": ["The spectrum is that of independent particles, without local fields or spin–orbit coupling. The free electrons' damping isn't calculated, but taken as 0.1 eV. The transitions between bands are smeared by 0.1 eV, and their lifetimes, which would smooth peaks and dips, are left out.", "A reflectance is a flat surface's at normal incidence, and the colour is that of its mirror reflection in daylight. They and ε are means over polarisations. The film is free-standing and has that mean ε, and the sunlight is AM1.5G. The sphere is far smaller than the wavelength, and a value for a range is a mean over photon energy.", "The lowest plasmon is taken as the first energy at which ε₁ rises through zero with an ε₂ under 2, or under 5 if that zero is sharp. The strongest peak of energy loss can lie far higher. Over 8 eV ε₁ often grazes zero, so the plasmon can be many eV wide, and another zero could have counted. Its energy hasn't been tested against measurement."], "values": {"unscreened_plasma_energy_of_free_electrons_eV": 4.21, "least_unscreened_plasma_energy_over_polarisations_eV": 2.63, "polarisation_of_plasmon_and_onset": "across c", "lowest_plasmon_eV": 11.64, "interband_onset_eV": null, "reflectance_percent": {"450 nm": 50, "550 nm": 62, "633 nm": 67, "650 nm": 68}, "permittivity_at_633_nm": {"ε1": -11, "ε2": 15}, "interband_ε2": {"0.5 eV": 70, "0.75 eV": 56, "1 eV": 35, "1.25 eV": 26, "1.5 eV": 26, "2 eV": 14, "3 eV": 7.5, "5 eV": 5.4}, "plasmonic_quality_−ε1/ε2_at_633_nm": 0.73, "colour_CIELAB": {"L*": 83, "a*": -2, "b*": 11, "C*": 11}, "sunlight_absorbed_by_an_opaque_piece_percent": 35, "daylight_through_a_10_nm_film_percent": 32, "width_of_hyperbolic_range_eV": 0.0, "absorption_of_a_small_sphere_in_water_um2_per_um3": {"400 to 700 nm": 26, "700 to 1350 nm": 4.9}, "mean_interband_ε2_from_800_to_2500_nm": 40}, "structure": {"cell": {"a": 4.572, "c": 10.266}, "sites": [["Ba", "2g", 0, 0.5, 0.249], ["Pt", "1a", 0, 0, 0], ["Pt", "2g", 0, 0.5, 0.6214], ["Au", "1b", 0.5, 0.5, 0], ["Ga", "1c", 0.5, 0.5, 0.5], ["Ga", "1d", 0, 0, 0.5], ["Ga", "2g", 0, 0.5, 0.8769]], "relaxed_in": "r²SCAN", "starting_structure": "a calculated one from the Alexandria database"}, "ground_state": {"method": "r²SCAN", "program": "dft", "energy_above_hull_meV_per_atom": 42, "magnetic_order": "none"}, "notes_on_the_results": {"notes": ["The free electrons' plasma energy is 4.21 eV (4.8 across c and 2.6 along c). The plasmon is given for light polarised across c, where the crystal conducts best. That polarisation's ε₁ first rises through zero at 4.29 eV, but with an ε₂ of 5.6 that is too damped to count as a plasmon. The lowest zero that is sharp, or has little loss, is the plasmon at 11.64 eV.", "For light polarised across c, the ε₂ of the transitions between bands is already over 1 at 0.3 eV, the lowest energy that is looked at, so no onset is given. A clear window, in which it stays under 1 just above the plasmon, is looked for only where the plasmon lies under 5 eV.", "At 633 nm, depending on the polarisation, it reflects 65% across c and 71% along c, a contrast of 6 points.", "The absorption of a small sphere of it in water has no strong, clear peak between 0.5 and 5 eV, but rises to 72 μm² per μm³ by 5 eV. The sphere's plasmon needs ε₁ near −3.5 and a small ε₂.", "From 4.37 eV to 5.26 eV, ε₁ is negative for one polarisation and positive for another, and that is the widest of several such stretches. But to count as hyperbolic it has to be larger in size than ε₂ in both, and no such range is 0.05 eV wide. Within that stretch it comes nearest at 4.82 eV, where ε is −0.59 + 5.5i across c and 0.75 + 6.8i along c."]}, "run_times": {"this_property": ["r²SCAN single point with independent-particle optics (10 atoms, 294 k-points, 147-point k-mesh for the optics, 164 bands, k·p interpolation between the k-points): 99 s on 4 vCPUs (AMD EPYC)."]}}